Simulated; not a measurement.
{"formula": "Ca2ZnAs2", "space_group": "Cmc2_1", "property": "lattice thermal conductivity", "of": {"temperature_K": 300}, "method": {"name": "the phonons' Boltzmann equation with three-phonon, four-phonon and isotope scattering, and wave-like tunnelling between branches, on forces from r²SCAN", "program": "Our DFT code, phono3py 4.13 and FourPhonon 1.3, with our own scripts for the force constants", "known_error": "In our test of r²SCAN near 300 K on 44 crystals that are bonded in three dimensions, it lay typically 13% above single crystals' measured values and 50% above polycrystals', and one in ten was off by a factor of 2."}, "notes": ["The crystal is taken as perfectly ordered, and any mixing of its elements on one kind of site, as in a solid solution, would usually lower the conductivity, and greatly if their masses differ widely.", "The conductivity is a mean over directions, for the perfect lattice as it is at 0 K, whether or not that survives to this temperature.", "The force constants were fitted to the forces in 142 randomly displaced supercells, with Born charges found by perturbation theory in our DFT code with r²SCAN.", "The strongest bonds set the cubic forces' share, which says little of a loosely held atom.", "The carriers' medians are weighted by the heat that each mode carries, and that of the free path needn't be the product of the other two. These medians follow whichever modes still carry the heat, so more scattering can raise them.", "The carriers' speed along a direction is only its part that way, and the figures that name no direction are of the mean.", "Branches are counted from the lowest at each wavevector.", "The phonons' mesh has 810 wavevectors, and a listed mode's share of the heat is that of all its equivalent wavevectors together. The modes nearest Γ also stand for the longer waves that the mesh misses, so their shares, and those of the lowest frequencies, depend on the mesh.", "Tunnelling between branches is in the conductivity, and is left out of the shares of the heat and of the medians.", "An element's sites are numbered in the order in which the structure lists them.", "Wavevectors q are in the reciprocal axes of the conventional cell. After ≡ comes the shortest equivalent one.", "The remaining notes are on the crystal's structure and ground state.", "The gap in r²SCAN is typically 20 to 30% too narrow, by our tests."], "caution": "The crystal's structure or ground state is in some doubt; see the notes after the results.", "values": {"conductivity_W_per_m_K": 2.4, "conductivity_by_axis_W_per_m_K": {"a": 3.4, "b": 1.6, "c": 2.3}, "isotopically_pure_conductivity_W_per_m_K": 2.5, "conductivity_in_100_nm_grains_W_per_m_K": 1.8, "conductivity_by_axis_within_one_100_nm_grain_W_per_m_K": {"a": 2.6, "b": 1.2, "c": 1.8}, "frequency_below_which_heat_is_carried_in_100_nm_grains_cm-1": {"50%": 61, "90%": 156}, "percent_of_heat_by_the_lowest_three_branches_in_100_nm_grains": 66, "lattice_thermal_diffusivity_mm2_per_s": 1.5, "isochoric_heat_capacity_MJ_per_m3_K": 1.66, "heat_carriers": {"median_free_path_nm": 21, "median_speed_km_per_s": 2.4, "median_lifetime_ps": 8.0, "percent_of_heat_capacity_that_carries_half_the_heat": 1.0}, "heat_carriers_along_the_best_direction": {"median_speed_km_per_s": 2.1, "median_lifetime_ps": 7.6, "percent_of_heat_capacity_that_carries_half_the_heat": 0.64}, "heat_carriers_along_the_worst_direction": {"median_speed_km_per_s": 2.0, "median_lifetime_ps": 10, "percent_of_heat_capacity_that_carries_half_the_heat": 0.25}, "frequency_below_which_heat_is_carried_cm-1": {"50%": 51, "90%": 143}, "percent_of_heat_by_frequency_cm-1": {"0 to 20": 10, "20 to 40": 30, "40 to 60": 19, "60 to 80": 16, "80 to 100": 6, "100 to 120": 4, "120 to 140": 4, "140 to 160": 4, "160 to 180": 2, "over 180": 5}, "percent_of_heat_by_branch": {"1": 25, "2": 22, "3": 27, "4": 2, "5": 2, "6": 3, "7 to 30": 19}, "modes_that_carry_the_most_heat": [{"branch": 3, "at": "q = (1/15, 0, 0)", "equivalent_wavevectors": 2, "frequency_cm-1": 29, "speed_km_per_s": 5.3, "lifetime_ps": 44, "percent_of_heat": 3.8}, {"branch": 3, "at": "q = (1/15, 0, 1/9)", "equivalent_wavevectors": 4, "frequency_cm-1": 37, "speed_km_per_s": 5.0, "lifetime_ps": 22, "percent_of_heat": 3.0}, {"branch": 3, "at": "q = (0, 0, 1/9)", "equivalent_wavevectors": 2, "frequency_cm-1": 21, "speed_km_per_s": 3.9, "lifetime_ps": 51, "percent_of_heat": 2.3}, {"branch": 3, "at": "q = (1/15, 1/3, 1/9)", "equivalent_wavevectors": 8, "frequency_cm-1": 49, "speed_km_per_s": 4.6, "lifetime_ps": 8.3, "percent_of_heat": 1.9}, {"branch": 1, "at": "q = (1/15, 0, 1/9)", "equivalent_wavevectors": 4, "frequency_cm-1": 20, "speed_km_per_s": 2.5, "lifetime_ps": 56, "percent_of_heat": 1.9}, {"branch": 3, "at": "q = (0, 1/3, 1/9)", "equivalent_wavevectors": 4, "frequency_cm-1": 39, "speed_km_per_s": 4.2, "lifetime_ps": 16, "percent_of_heat": 1.8}, {"branch": 1, "at": "q = (0, 0, 1/9)", "equivalent_wavevectors": 2, "frequency_cm-1": 14, "speed_km_per_s": 2.6, "lifetime_ps": 88, "percent_of_heat": 1.8}, {"branch": 2, "at": "q = (1/15, 1/3, 1/9)", "equivalent_wavevectors": 8, "frequency_cm-1": 29, "speed_km_per_s": 2.8, "lifetime_ps": 21, "percent_of_heat": 1.8}], "heat_capacity_weighted_anharmonic_linewidth_percent_of_frequency": 1.7, "cubic_forces_at_classical_thermal_displacements_percent_of_harmonic": 18, "four_phonon_percent_of_heat_carrying_phonons_scattering": 6, "tunnelling_percent_of_conductivity": 7}, "structure": {"cell": {"a": 4.188, "b": 15.888, "c": 7.13}, "sites": [["Ca", "4a", 0, 0.0303, 0], ["Ca", "4a", 0, 0.2037, 0.3334], ["Zn", "4a", 0, 0.4063, 0.1542], ["As", "4a", 0, 0.1706, 0.7426], ["As", "4a", 0, 0.4361, 0.7914]], "relaxed_in": "r²SCAN", "starting_structure": "a calculated one, made by putting other elements into a structure from the Materials Project or the Crystallography Open Database and relaxing it with the learned potential PET-OMat"}, "ground_state": {"method": "r²SCAN", "program": "our DFT code", "energy_above_hull_meV_per_atom": 0, "magnetic_order": "none"}, "notes_on_the_results": {"notes": ["The conductivity would be 7% higher without four-phonon scattering, and 1% lower in the relaxation-time approximation.", "Our own correction for the longest sound waves, which phono3py's mesh samples poorly, gives 11% of the conductivity.", "The grains' walls are taken to scatter every phonon. The conductivity in grains includes 0.18 W/(m K) of tunnelling, which was calculated again with the walls' scattering added to the modes' widths. The values by axis within one grain include tunnelling.", "Tunnelling isn't calculated again for the mean values without four-phonon scattering and with one isotope of each element, but is held at 0.18 W/(m K).", "By the fitted force constants, the lowest optical mode at Γ is 85 cm⁻¹, moving the atoms mostly along b, with 53% of its kinetic energy on Zn and 38% on As (24% on As1 and 14% on As2); and the lowest mode of the waves that double the cell, at q = (1, 0, 1/2) ≡ (0, 1, 1/2), is 43 cm⁻¹, with 48% of its kinetic energy on As (37% on As1 and 11% on As2), 33% on Ca (24% on Ca2) and 19% on Zn. A mode can be low because its atoms are heavy, so these shares needn't show which atom is held most loosely.", "A separate calculation of its harmonic spectrum, by frozen waves, found no imaginary mode at its own wavevectors.", "The remaining notes are on the crystal's structure and ground state.", "Only estimates put some other structures of this formula higher, so one may still be lower. They rest partly on a stored DFT result in ABINIT's r²SCAN, shifted by a fit to the scale of our DFT code's r²SCAN, and partly on a structure that a learned potential relaxed, and DFT didn't."]}, "run_times": {"this_property": ["Drawing of randomly displaced supercells: 2 s on 4 vCPUs (AMD EPYC).", "Our DFT code, r²SCAN single point, 96 runs: from 8 s (40 atoms, 2×2×2 k-mesh) to 52 s (50 atoms, 3×3×3 k-mesh) on 16 vCPUs (AMD EPYC), summing to 23 min.", "Our DFT code, r²SCAN single point, 50 runs: from 12 s (30 atoms, 2×2×2 k-mesh) to 36 s (50 atoms, 4 k-points) on 4 vCPUs (AMD EPYC), summing to 20 min.", "Our DFT code, r²SCAN DFPT permittivity and Born charges with their ground state (10 atoms, 135 k-points, 450-point k-mesh for the density and further k-points of its own for the field's response): 92 s on 16 vCPUs (AMD EPYC).", "phono3py and FourPhonon, phonon Boltzmann transport with three-phonon scattering and randomly sampled four-phonon processes, after a fit of force constants to given forces (10 atoms, 810 three-phonon q-points): 3.9 min on 16 vCPUs (AMD EPYC).", "Together these used 8.9 vCPU-hours."]}}